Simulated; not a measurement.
{"material": "amorphous SiO₂/largely crystalline HfO₂ with an oxide layer of 50% Hg and 50% Lu", "family": "dipole layers between amorphous silica and largely crystalline hafnia", "design": {"dopant": "Lu", "codopant": "Hg", "share": 50}, "added_cations_1e14_per_cm2": {"Hg": 3.63, "Lu": 3.63}, "method": "Learned potentials made this structure. NEP89 quenched the two films, and PET-MAD relaxed them, and then, with every mass set to 25 u, melted the middle of the stack at 5000 K, held it at 3200 K for 4.5 ps, cooled it to 1400 K in 9 ps and then to 100 K, and relaxed it. r²SCAN at 500 eV (PAW, Γ point, dipole correction) then relaxed it for up to 12 steps, towards 0.12 eV/Å. Atoms tagged 0 stayed where the potentials put them, and those tagged 2 moved as one body. The undoped stacks' and crystalline oxides' values were calculated beforehand in the DFT code, with the same PAW files. A threshold shift is the vacuum step of a blank, which is the same stack with a layer of HfO₂, less this stack's.", "check_against_measurements": "This method missed its check: for six elements, differences between mean shifts were 0.32 V off, where 0.25 was allowed and predicting no change gives 0.44. That supports a large change's direction, and not its size. The other quantities are unchecked. No measured shift was compared for Hg. No measured shift was compared for Lu.", "limits": "There is no silicon channel, gate metal or fixed charge, and the layer was put at the interface by hand. The potentials have no explicit long-range electrostatics. PET-MAD's energies favour large dipoles more than r²SCAN's do, so it probably exaggerates differences between layers. The slab's free faces can set its gap. The melt's height is fixed by an assumed volume for each oxide, which the added thickness mostly repeats.", "note": "This is one small glass. Its step scatters from glass to glass by 0.6 to 1.2 V, depending on the layer, so only the mean of many is a prediction. A state's shares are as the DFT code divides it among the atoms, and another division would give other shares.", "zero_of_the_shifts": "The blank only adds HfO₂ to HfO₂, which should shift nothing, yet its vacuum step lies 0.26 ± 0.05 V from that of the stack with no layer, for an unknown cause. So the zero of these shifts is unsure by about that much, and those from the blank were mostly more negative than the measured ones.", "r2SCAN": {"vacuum_step_hafnia_less_silica_eV": -0.921, "slab_gap_eV": 3.601, "highest_filled_state_shares": {"O": 0.96, "Si": 0.0, "Hf": 0.04, "Hg": 0.0, "Lu": 0.0}, "lowest_empty_state_shares": {"O": 0.52, "Si": 0.02, "Hf": 0.08, "Hg": 0.36, "Lu": 0.03}, "threshold_shift_V": -0.096, "largest_force_left_eV_per_angstrom": 0.096, "dopants": {"Hg": {"effective_coordination_number": 2.02, "oxygen_bond_angstrom": 1.985, "share_of_its_oxygens_on_Si": 0.38, "share_of_its_oxygens_on_Hf": 0.5}, "Lu": {"effective_coordination_number": 5.17, "oxygen_bond_angstrom": 2.2, "share_of_its_oxygens_on_Si": 0.22, "share_of_its_oxygens_on_Hf": 0.72}}, "Si_O_Si_bridges": 44, "oxygens_on_one_Si": 8, "O_O_bonds": 0}, "structure_from_the_learned_potentials": {"cell_angstrom": [10.5, 10.5, 29.0], "elements": "O Si O O O Si Si Si Si O O Si O O O O Si O O O O O O Si O Si O O O O O Si O O O O Si O O Si O O Si O Si Si O O O Si Si Si Si O Si Si O Si O O O Si Si O O O O O O O O O O Hf O O O Hf Hf Hf O O O Hf O O O O Hf Hf Hf Hf O Hf Hf O O O O O Hf Hf O O O Hf Hf Hf O O O O O O O Hf O O O O O O O Hf O O Hf Hf Hf O O Hf O O O O Hf O O O O O O Hf O Hg O Lu Hg Lu O O Hg O O Lu O Hg O O Lu O", "tags": "100111011111110000011000110101110111101010111000010100011101000001110001222211122121211111112122112221212221222211121112211212122111221122112212111111111111111111", "positions_angstrom": [[5.4, 8.894, 12.425], [4.524, 10.298, 5.85], [1.972, 4.996, 6.396], [3.471, 0.093, 9.91], [1.621, 6.783, 15.755], [4.136, 1.282, 10.854], [3.104, 3.962, 6.966], [7.912, 6.349, 11.086], [5.629, 8.298, 10.931], [9.968, 2.263, 10.665], [7.063, 5.06, 10.62], [0.988, 7.778, 12.27], [3.304, 1.564, 12.183], [7.473, 2.525, 9.961], [4.598, 0.019, 7.488], [3.506, 0.895, 5.187], [0.924, 6.164, 6.861], [7.426, 4.479, 6.243], [9.435, 8.549, 8.56], [9.346, 4.988, 14.72], [6.469, 0.154, 13.952], [1.912, 10.171, 6.791], [0.801, 6.593, 8.43], [9.848, 1.529, 6.194], [0.674, 8.069, 10.674], [3.783, 6.285, 11.87], [3.828, 8.836, 5.626], [3.591, 4.879, 11.128], [4.62, 3.964, 6.299], [0.917, 2.396, 12.866], [10.146, 4.472, 12.121], [10.31, 7.451, 9.435], [3.237, 8.404, 8.144], [8.087, 1.154, 12.151], [4.718, 6.08, 13.151], [1.601, 3.554, 10.396], [5.542, 9.229, 14.003], [7.57, 10.186, 7.443], [5.644, 0.904, 11.372], [2.565, 8.672, 6.67], [10.402, 6.862, 13.031], [9.697, 3.078, 6.601], [6.539, 1.282, 12.684], [4.491, 7.186, 10.738], [0.482, 3.194, 11.514], [2.15, 1.126, 6.07], [9.974, 0.565, 7.507], [9.91, 5.659, 6.477], [6.497, 2.114, 6.83], [3.134, 3.915, 9.938], [7.138, 0.727, 6.26], [8.552, 1.526, 10.642], [8.919, 4.444, 6.949], [8.658, 4.427, 8.567], [4.135, 9.626, 8.773], [7.341, 4.028, 9.42], [5.483, 9.146, 9.565], [9.568, 5.523, 13.238], [6.092, 4.233, 8.445], [0.917, 9.11, 13.169], [2.488, 2.455, 6.966], [8.942, 10.105, 8.325], [6.124, 3.7, 6.902], [1.508, 7.546, 6.187], [8.492, 1.073, 5.415], [7.136, 7.731, 10.948], [8.679, 0.169, 9.804], [9.259, 6.485, 10.228], [3.309, 4.565, 8.431], [6.03, 0.002, 5.314], [0.724, 1.404, 5.337], [4.105, 2.615, 9.93], [3.689, 2.808, 21.995], [5.439, 3.924, 22.277], [0.192, 5.335, 21.795], [5.432, 5.295, 23.746], [8.794, 9.884, 15.951], [8.487, 4.509, 16.624], [5.029, 3.499, 16.722], [7.192, 1.342, 23.386], [7.19, 0.085, 21.804], [8.411, 1.361, 19.347], [1.938, 0.045, 23.758], [5.525, 7.026, 16.665], [7.186, 8.059, 21.987], [4.726, 6.724, 19.708], [1.986, 9.264, 20.216], [5.01, 1.457, 16.236], [0.853, 6.751, 17.524], [0.329, 3.38, 19.249], [6.984, 10.448, 19.635], [3.767, 10.421, 16.467], [3.677, 5.335, 21.795], [7.282, 3.012, 19.406], [8.943, 3.923, 22.28], [8.936, 5.298, 23.747], [9.379, 6.381, 17.159], [2.245, 3.706, 20.238], [8.944, 0.046, 23.756], [5.44, 0.046, 23.76], [5.437, 9.176, 22.287], [3.326, 5.197, 19.228], [3.686, 0.084, 21.803], [8.695, 9.213, 19.924], [0.192, 2.808, 21.997], [3.683, 6.586, 23.38], [1.94, 3.926, 22.283], [6.575, 6.082, 19.842], [0.191, 0.086, 21.799], [0.185, 8.06, 21.99], [5.443, 2.488, 23.806], [1.932, 7.739, 23.81], [5.66, 1.62, 19.802], [2.408, 6.994, 18.923], [5.442, 9.194, 20.205], [3.69, 1.339, 23.386], [9.769, 3.387, 17.6], [6.864, 2.876, 17.388], [5.576, 4.283, 20.127], [1.942, 2.488, 23.813], [5.437, 7.736, 23.808], [4.388, 5.431, 17.408], [7.521, 4.938, 18.564], [7.184, 6.589, 23.376], [6.152, 8.101, 15.026], [7.182, 5.334, 21.791], [3.504, 1.763, 19.71], [8.937, 9.176, 22.283], [0.191, 1.337, 23.387], [2.055, 0.56, 15.922], [9.06, 3.774, 20.227], [3.679, 8.582, 19.34], [7.193, 2.809, 21.992], [8.933, 7.738, 23.807], [8.355, 2.624, 15.429], [1.269, 1.569, 19.287], [1.935, 9.176, 22.283], [3.685, 8.059, 21.996], [3.59, 0.123, 18.576], [4.296, 3.944, 14.905], [1.936, 5.296, 23.757], [8.94, 2.489, 23.813], [6.795, 7.312, 18.091], [0.185, 6.59, 23.38], [2.395, 6.97, 12.339], [2.14, 0.092, 12.761], [6.516, 5.177, 15.863], [7.213, 0.94, 16.104], [0.211, 10.384, 15.81], [8.576, 8.482, 17.584], [4.136, 9.646, 14.641], [1.357, 4.894, 18.272], [9.891, 2.403, 14.183], [3.769, 3.108, 18.277], [4.178, 8.448, 17.28], [0.213, 10.212, 19.578], [0.201, 8.665, 17.989], [2.844, 5.364, 15.1], [8.04, 5.929, 12.691], [6.894, 10.035, 17.709], [6.142, 4.72, 13.768], [6.294, 2.74, 13.246]]}, "structure_after_r2SCAN": {"cell_angstrom": [10.5, 10.5, 29.0], "elements": "O Si O O O Si Si Si Si O O Si O O O O Si O O O O O O Si O Si O O O O O Si O O O O Si O O Si O O Si O Si Si O O O Si Si Si Si O Si Si O Si O O O Si Si O O O O O O O O O O Hf O O O Hf Hf Hf O O O Hf O O O O Hf Hf Hf Hf O Hf Hf O O O O O Hf Hf O O O Hf Hf Hf O O O O O O O Hf O O O O O O O Hf O O Hf Hf Hf O O Hf O O O O Hf O O O O O O Hf O Hg O Lu Hg Lu O O Hg O O Lu O Hg O O Lu O", "tags": "100111011111110000011000110101110111101010111000010100011101000001110001222211122121211111112122112221212221222211121112211212122111221122112212111111111111111111", "positions_angstrom": [[5.483, 8.929, 12.295], [4.524, 10.298, 5.85], [1.972, 4.996, 6.396], [3.498, 0.078, 9.928], [1.632, 6.822, 15.531], [4.213, 1.29, 10.806], [3.104, 3.962, 6.966], [7.939, 6.31, 11.043], [5.626, 8.279, 10.828], [9.996, 2.377, 10.6], [7.11, 4.981, 10.644], [1.03, 7.809, 12.208], [3.432, 1.645, 12.149], [7.496, 2.476, 9.883], [4.598, 0.019, 7.488], [3.506, 0.895, 5.187], [0.924, 6.164, 6.861], [7.426, 4.479, 6.243], [9.435, 8.549, 8.56], [9.504, 5.049, 14.641], [6.536, 0.177, 13.835], [1.912, 10.171, 6.791], [0.801, 6.593, 8.43], [9.848, 1.529, 6.194], [0.689, 8.134, 10.627], [3.787, 6.299, 11.785], [3.828, 8.836, 5.626], [3.784, 4.844, 11.091], [4.62, 3.964, 6.299], [0.982, 2.417, 12.787], [10.273, 4.571, 12.07], [10.322, 7.467, 9.424], [3.237, 8.404, 8.144], [8.17, 1.201, 12.108], [4.76, 6.223, 13.047], [1.691, 3.596, 10.382], [5.63, 9.246, 13.867], [7.57, 10.186, 7.443], [5.726, 0.897, 11.276], [2.565, 8.672, 6.67], [10.345, 7.014, 12.953], [9.697, 3.078, 6.601], [6.604, 1.305, 12.587], [4.387, 7.271, 10.646], [0.545, 3.255, 11.466], [2.15, 1.126, 6.07], [9.974, 0.565, 7.507], [9.91, 5.659, 6.477], [6.497, 2.114, 6.83], [3.222, 3.903, 9.922], [7.138, 0.727, 6.26], [8.624, 1.558, 10.598], [8.919, 4.444, 6.949], [8.658, 4.427, 8.567], [4.135, 9.626, 8.773], [7.347, 3.992, 9.401], [5.524, 9.145, 9.476], [9.64, 5.605, 13.169], [6.092, 4.233, 8.445], [1.12, 9.121, 13.121], [2.488, 2.455, 6.966], [8.942, 10.105, 8.325], [6.124, 3.7, 6.902], [1.508, 7.546, 6.187], [8.492, 1.073, 5.415], [7.095, 7.63, 10.819], [8.758, 0.172, 9.811], [9.29, 6.476, 10.206], [3.309, 4.565, 8.431], [6.03, 0.002, 5.314], [0.724, 1.404, 5.337], [4.164, 2.588, 9.84], [3.751, 2.878, 21.748], [5.501, 3.995, 22.029], [0.255, 5.405, 21.547], [5.495, 5.366, 23.498], [8.864, 9.995, 15.759], [8.528, 4.581, 16.459], [5.066, 3.54, 16.502], [7.254, 1.412, 23.139], [7.252, 0.155, 21.557], [8.456, 1.421, 19.09], [2.0, 0.115, 23.511], [5.568, 7.074, 16.469], [7.249, 8.129, 21.74], [4.776, 6.786, 19.456], [2.04, 9.344, 19.974], [5.066, 1.512, 16.023], [0.9, 6.826, 17.315], [0.393, 3.448, 19.014], [7.028, 10.511, 19.394], [3.831, 10.48, 16.278], [3.74, 5.406, 21.547], [7.334, 3.072, 19.202], [9.005, 3.993, 22.032], [8.998, 5.368, 23.499], [9.428, 6.455, 17.001], [2.311, 3.761, 20.002], [9.007, 0.116, 23.509], [5.502, 0.116, 23.512], [5.499, 9.246, 22.039], [3.38, 5.261, 18.99], [3.748, 0.154, 21.555], [8.749, 9.275, 19.658], [0.254, 2.878, 21.75], [3.745, 6.657, 23.133], [2.002, 3.996, 22.036], [6.629, 6.163, 19.614], [0.253, 0.156, 21.551], [0.248, 8.13, 21.743], [5.505, 2.558, 23.558], [1.994, 7.809, 23.562], [5.711, 1.679, 19.591], [2.456, 7.065, 18.704], [5.511, 9.24, 19.966], [3.753, 1.409, 23.139], [9.832, 3.441, 17.373], [6.898, 2.944, 17.196], [5.627, 4.361, 19.893], [2.004, 2.558, 23.566], [5.5, 7.806, 23.561], [4.422, 5.488, 17.172], [7.589, 5.004, 18.37], [7.247, 6.659, 23.128], [6.276, 8.133, 14.864], [7.244, 5.404, 21.543], [3.559, 1.835, 19.5], [9.0, 9.246, 22.035], [0.254, 1.407, 23.139], [2.133, 0.625, 15.701], [9.125, 3.832, 19.99], [3.732, 8.643, 19.119], [7.256, 2.879, 21.745], [8.995, 7.808, 23.56], [8.367, 2.726, 15.234], [1.333, 1.639, 19.031], [1.998, 9.246, 22.036], [3.747, 8.129, 21.748], [3.651, 0.192, 18.36], [4.299, 3.984, 14.693], [1.998, 5.366, 23.509], [9.003, 2.559, 23.566], [6.849, 7.37, 17.873], [0.248, 6.66, 23.132], [2.318, 6.813, 12.22], [2.29, 0.149, 12.732], [6.556, 5.211, 15.656], [7.266, 1.02, 15.933], [0.28, 10.467, 15.625], [8.631, 8.549, 17.367], [4.214, 9.644, 14.486], [1.41, 4.962, 18.05], [9.953, 2.474, 14.085], [3.831, 3.171, 18.057], [4.233, 8.506, 17.071], [0.274, 10.288, 19.328], [0.274, 8.757, 17.728], [2.834, 5.364, 14.946], [8.085, 5.933, 12.648], [6.913, 10.076, 17.481], [6.13, 4.757, 13.583], [6.323, 2.758, 13.127]]}, "run_times": ["melt and quench of 2 cells with the learned potential PET-MAD, 64 runs (162 atoms): 2,402 to 5,779 s each on 4 vCPUs (AMD EPYC, Intel Xeon).", "r²SCAN relaxation, 122 runs (162 atoms): 155 to 1,559 s each on 16 vCPUs (AMD EPYC, Intel Xeon).", "HSE06 single point, 3 runs (162 atoms): 502 to 911 s each on 16 vCPUs (AMD EPYC, Intel Xeon)."]}